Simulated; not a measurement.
{"formula": "MgPdPt2O6", "space_group": "Cmmm", "property": "point defect", "of": {"defect": "Er on Pd's site"}, "method": {"name": "r²SCAN supercell at one k-point, searched from several starting structures in PBEsol, corrected for its size, and set against HSE06's band edges, with the 4f electrons of Er held in the core, as many as Er³⁺ has", "program": "VASP 6.6.1, with our DFT code for the band edges and the permittivity, and pydefect 0.10.1 for the correction", "known_error": "This sort of defect wasn't checked systematically, but donors' levels deeper than 0.1 eV were 0.4 eV from measured ones on average, and anion vacancies' 0.6 eV; any level at which the 4f shell of Er gains or loses an electron is missing, and so is any charge that needs one; formation energies were 0.5 eV off for Schottky and Frenkel pairs, nearly all in halides, and a like calculation of neutral oxygen vacancies was 0.8 eV off."}, "notes": ["Charges from +1 to −1 were calculated, in a supercell of 80 atoms whose images lie 9.5 Å apart. There, at one mean-value k-point, away from Γ, VASP relaxed seven defect structures with PBEsol, and then, with r²SCAN, the best at each charge that the defect held. A relaxation stops, often at its first step in the second functional, once it is predicted to gain under 4 meV more in the first or 8 meV in the second, and that gain is counted. One that runs out of steps may have up to 50 meV left. The size correction (after Kumagai and Oba) uses a static permittivity of 11.5 to 13.6 by axis.", "Only the nearest neighbours are listed, so longer bonds may be left out."], "caution": "Some of these results are doubtful; see the notes after them.", "values": {"host_band_gap_eV": 2.17, "stable_charges": [1, 0], "further_charges_may_be_stable": true, "transition_levels": [{"charges": "+1/0", "above_valence_band_eV": null, "below_conduction_band_eV": null}], "formation_energy_with_fermi_level_at_valence_band_top_eV": {"+1": 2.3, "0": null}, "formation_energy_with_fermi_level_in_mid_gap_eV": 3.39, "growth_for_these_energies": {"chemical_potentials_from_elements_at_0_K_eV": {"Er": -8.82, "Pd": -0.09}, "in_equilibrium_with": ["solid PdO from the Materials Project", "solid PdPt₃ from Alexandria", "solid Er₂Pt₂O₇ from the Materials Project", "solid Mg₆PtO₈ from our own calculations"]}, "unpaired_electrons_outside_4f_shells": {"+1": 0, "0": 1}}, "structure": {"cell": {"a": 7.079, "b": 9.92, "c": 3.17}, "sites": [["Mg", "2a", 0, 0, 0], ["Pd", "2b", 0.5, 0, 0], ["Pt", "4f", 0.25, 0.25, 0.5], ["O", "4j", 0, 0.1482, 0.5], ["O", "8p", 0.2125, 0.3723, 0]], "relaxed_in": "r²SCAN", "starting_structure": "a calculated one from the Open Quantum Materials Database"}, "ground_state": {"method": "r²SCAN", "program": "our DFT code", "energy_above_hull_meV_per_atom": 0, "magnetic_order": "none"}, "notes_on_the_results": {"notes": ["Aligned by the mean electrostatic potential, HSE06's valence-band top lies 0.78 eV below r²SCAN's, and its conduction-band bottom 0.45 eV above r²SCAN's, whose gap is 0.94 eV with the supercell's settings. These values leave out spin–orbit coupling, which hardly changes the ground state's gap. Unless it is said below, a deep level stays put while those edges move, so its depth changes by that edge's shift.", "It isn't known whether the defect can turn negative.", "At a charge of +1, it has 4 O at 2.11 Å, where Pd had 4 O at 1.97 Å, and lies 0.6 Å off the site. At a charge of 0 the defect has the localised electron. 40% of its orbital is on one Pt, with 17% in all on two O nearby. The Pt's 6 bonds to O, of 2.01 to 2.05 Å, change by between −0.01 and +0.10 Å.", "By these energies the crystal can't form from O₂ at 1000 K and 1 bar (−1.10 eV for O), so the growth that needs the least of that gas is taken, whether or not it is the best.", "The following capture's numbers are only for information, and aren't settled, since the energy of one of its two charges isn't. At a charge of 0 the defect can capture a hole from the valence-band top, which frees 1.82 eV. The atoms then move, by 1.9 amu^½ Å in mass-weighted distance, and give 0.33 eV to phonons, so the emission peaks at 1.49 eV. Of that relaxation, 0.04 eV is the correction for the cell's size, mostly for the ions' polarisation beyond it. The motion and its forces are only those within the cell. By the forces that set off that motion, the phonons' mean energy is 53 meV, and so the Huang–Rhys factor is 6.2. That makes the band 0.31 eV wide at half its height in the cold, and 0.35 eV at 300 K. The two states' parabolas cross 1.7 eV up, which is the classical barrier to capture without light. Any error in HSE06's gap passes into these energies.", "The 4f electrons of Er are held in the core, so any band edge, level or trapping that they would bring is left out. At a charge of −1 the extra electrons spread widely from each of the search's usual starting structures that settled in PBEsol, whose conduction band lies too low. So two distorted starting structures were relaxed again at a k-point where that band lies 0.08 eV higher. None gave a settled structure with those electrons localised in the gap. A DX centre isn't ruled out.", "At a charge of 0 the electron is loosely trapped. In our tests such ones came out up to 1.1 eV deeper than in HSE06, so that charge's energy and levels aren't settled.", "These numbers aren't settled, and are only for information. With the Fermi level at the valence-band top, the formation energy came out at 4.12 eV at a charge of 0. A localised carrier's energy is from an orbital of the distorted cell without it, and moves with its band edge from r²SCAN to HSE06. Counted from the valence-band top, the runs put the level (+1/0) at 1.82 eV.", "The remaining notes are on the crystal's structure and ground state.", "In our tests on compounds of Rh, Ir, Pd, Pt or Au with oxygen or a halogen, so narrow a gap in r²SCAN was typically 45 to 65% narrower than HSE06's, which may itself be too wide."]}, "run_times": {"this_property": ["Our DFT code, r²SCAN single point (10 atoms, 105 k-points): 7 s on 4 vCPUs (AMD EPYC).", "Our DFT code, HSE06 single point with band energies (10 atoms, 150 k-points, bands at 5 k-points): 94 s on 16 vCPUs (AMD EPYC).", "Our DFT code, r²SCAN single point with band energies (10 atoms, 150 k-points, bands at 4 k-points): 8 s on 4 vCPUs (AMD EPYC).", "Our DFT code, r²SCAN DFPT Γ-point phonons, permittivity and Born charges with their ground state (10 atoms, 240 k-points, further k-points of its own for the field's response): 43 s on 16 vCPUs (AMD EPYC).", "pydefect, finite-size charge corrections, 10 runs: 2 to 3 s each on 4 vCPUs (Intel Xeon), summing to 22 s.", "Its runs, timed or not, include those on the perfect crystal, and any on an element, but not those behind its hull of competing phases."]}}